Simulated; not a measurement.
{"formula": "CsAg2SnCl8", "space_group": "P-1", "property": "magnetic ground state among collinear orders", "method": {"name": "r²SCAN+rVV10", "program": "dft", "known_error": "On insulators without a U in our tests, it told rightly whether a magnet has a net moment or is an antiferromagnet in 124 of 135, missed measured ordered moments by 0.4 μB on average, and gave an order to 9 of 22 that really have none. Its competing phases and elements may have used any of our builds. Put on one zero, their energies agreed within 0.13 meV per atom in nine of ten, but about one magnetic run in fifty ended in another state."}, "notes": ["The moments are spins alone, and a site's is that within a sphere whose radius is about 0.4 of its atom's shortest bond.", "A label such as Cl4 counts that element's sites, in the structure's order.", "The values leave out spin–orbit coupling."], "caution": "Some of these results are doubtful; see the notes after them.", "structure": {"cell": {"a": 6.46, "b": 6.614, "c": 7.974, "alpha": 82.83, "beta": 84.72, "gamma": 86.81}, "sites": [["Cs", "1a", 0, 0, 0], ["Ag", "2i", 0.4632, 0.5151, 0.2098], ["Sn", "1g", 0, 0.5, 0.5], ["Cl", "2i", 0.0797, 0.547, 0.7866], ["Cl", "2i", 0.1947, 0.796, 0.3815], ["Cl", "2i", 0.3238, 0.2871, 0.4717], ["Cl", "2i", 0.4836, 0.2206, 0.0314]], "relaxed_in": "r²SCAN+rVV10", "starting_structure": "a calculated one from the Alexandria database"}, "values": {"magnetic_order": "antiferromagnetic", "kind_of_order_is_decided_in_this_method": true, "net_moment_μB_per_formula_unit": 0.0, "site_moments_μB": {"Ag": [0.13, -0.13], "Cl4": [0.09, -0.09]}}, "ground_state": {"method": "r²SCAN+rVV10", "program": "dft", "energy_above_hull_meV_per_atom": 51}, "notes_on_the_results": {"notes": ["The crystal's relaxation moved far from the starting structure.", "Spins are parallel out to 3.37 Å, and opposed in all of the Ag–Ag pairs at 4.67 Å and in all at 6.46 Å. The spins form (−1 1 1) layers 1.9 to 2.1 Å apart, two up and two down.", "This is the lowest state found from 23 collinear starts. With the two compared states relaxed and with the full k-points, this state lies 15.9 meV per Ag below parallel spins.", "In r²SCAN+rVV10, a gap as narrow as this crystal's is often half the real one, or less."]}}